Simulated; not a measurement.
{"formula": "RuAsS", "space_group": "P2_1/c", "property": "lattice thermal conductivity", "of": {"temperature_K": 600}, "method": {"name": "the phonons' Boltzmann equation with three-phonon, four-phonon and isotope scattering, and wave-like tunnelling between branches, on forces from r²SCAN", "program": "The DFT code, phono3py 4.13 and FourPhonon 1.3, with our own scripts for the force constants", "known_error": "In our test of r²SCAN near 300 K on 44 crystals that are bonded in three dimensions, it lay typically 13% above single crystals' measured values and 50% above polycrystals', and one in ten was off by a factor of 2."}, "notes": ["The conductivity is a mean over directions, for the perfect lattice as it is at 0 K, whether or not that survives to this temperature.", "The force constants were fitted to the forces in 118 randomly displaced supercells, with Born charges found by perturbation theory with r²SCAN.", "The strongest bonds set the cubic forces' share, which says little of a loosely held atom.", "The carriers' medians are weighted by the heat that each mode carries, and that of the free path needn't be the product of the other two. These medians follow whichever modes still carry the heat, so more scattering can raise them.", "Branches are counted from the lowest at each wavevector.", "The phonons' mesh has 729 wavevectors, and a listed mode's share of the heat is that of all its equivalent wavevectors together. The modes nearest Γ also stand for the longer waves that the mesh misses, so their shares, and those of the lowest frequencies, depend on the mesh.", "Tunnelling between branches is in the conductivity, and is left out of the shares of the heat and of the medians.", "The grains' walls are taken to scatter every phonon. The values by axis within one grain include tunnelling.", "The crystal is taken as perfectly ordered, and any mixing of its elements on one kind of site, as in a solid solution, would usually lower the conductivity, and greatly if their masses differ widely.", "Wavevectors q are in the reciprocal axes of the conventional cell."], "structure": {"cell": {"a": 5.924, "b": 5.91, "c": 5.97, "beta": 111.15}, "sites": [["Ru", "4e", 0.216, 0.0052, 0.2036], ["As", "4e", 0.35, 0.6259, 0.1283], ["S", "4e", 0.1573, 0.126, 0.815]], "relaxed_in": "r²SCAN", "starting_structure": "a calculated one from the Materials Project"}, "values": {"conductivity_W_per_m_K": 15, "conductivity_by_axis_W_per_m_K": {"a": 16, "b": 14, "c": 16}, "principal_conductivities_W_per_m_K": [14, 15, 17], "isotopically_pure_conductivity_W_per_m_K": 16, "conductivity_in_100_nm_grains_W_per_m_K": 9.4, "conductivity_by_axis_within_one_100_nm_grain_W_per_m_K": {"a": 9.4, "b": 8.5, "c": 9.7}, "frequency_below_which_heat_is_carried_in_100_nm_grains_cm-1": {"50%": 115, "90%": 195}, "percent_of_heat_by_the_lowest_three_branches_in_100_nm_grains": 68, "lattice_thermal_diffusivity_mm2_per_s": 6.2, "isochoric_heat_capacity_MJ_per_m3_K": 2.46, "heat_carriers": {"median_free_path_nm": 51, "median_speed_km_per_s": 3.6, "median_lifetime_ps": 12, "percent_of_heat_capacity_that_carries_half_the_heat": 1.7}, "frequency_below_which_heat_is_carried_cm-1": {"50%": 95, "90%": 169}, "percent_of_heat_by_frequency_cm-1": {"0 to 25": 6, "25 to 50": 15, "50 to 75": 17, "75 to 100": 16, "100 to 125": 16, "125 to 150": 15, "150 to 175": 7, "175 to 200": 3, "200 to 225": 3, "over 225": 3}, "percent_of_heat_by_branch": {"1": 30, "2": 22, "3": 26, "4": 5, "5": 4, "6": 2, "7 to 36": 11}, "modes_that_carry_the_most_heat": [{"branch": 3, "at": "q = (1/9, 0, −1/9)", "equivalent_wavevectors": 2, "frequency_cm-1": 48, "speed_km_per_s": 6.3, "lifetime_ps": 68, "percent_of_heat": 1.9}, {"branch": 1, "at": "q = (1/9, 0, 0)", "equivalent_wavevectors": 2, "frequency_cm-1": 24, "speed_km_per_s": 3.6, "lifetime_ps": 160, "percent_of_heat": 1.5}, {"branch": 3, "at": "q = (0, 1/9, 1/9)", "equivalent_wavevectors": 4, "frequency_cm-1": 60, "speed_km_per_s": 6.4, "lifetime_ps": 28, "percent_of_heat": 1.4}, {"branch": 3, "at": "q = (0, 0, 1/9)", "equivalent_wavevectors": 2, "frequency_cm-1": 45, "speed_km_per_s": 6.8, "lifetime_ps": 44, "percent_of_heat": 1.4}, {"branch": 1, "at": "q = (0, 0, 1/9)", "equivalent_wavevectors": 2, "frequency_cm-1": 24, "speed_km_per_s": 3.9, "lifetime_ps": 130, "percent_of_heat": 1.3}, {"branch": 3, "at": "q = (1/9, 0, 0)", "equivalent_wavevectors": 2, "frequency_cm-1": 46, "speed_km_per_s": 6.8, "lifetime_ps": 39, "percent_of_heat": 1.3}, {"branch": 1, "at": "q = (0, 1/9, 0)", "equivalent_wavevectors": 2, "frequency_cm-1": 21, "speed_km_per_s": 3.4, "lifetime_ps": 160, "percent_of_heat": 1.3}, {"branch": 3, "at": "q = (1/9, 1/9, 0)", "equivalent_wavevectors": 4, "frequency_cm-1": 60, "speed_km_per_s": 6.4, "lifetime_ps": 24, "percent_of_heat": 1.2}], "heat_capacity_weighted_anharmonic_linewidth_percent_of_frequency": 0.69, "cubic_forces_at_classical_thermal_displacements_percent_of_harmonic": 16, "four_phonon_percent_of_heat_carrying_phonons_scattering": 4, "tunnelling_percent_of_conductivity": 1}, "ground_state": {"method": "r²SCAN", "program": "dft", "energy_above_hull_meV_per_atom": 0, "magnetic_order": "none"}, "notes_on_the_results": {"notes": ["The direction of the lowest principal value lies along b.", "The conductivity would be 5% higher without four-phonon scattering, and unchanged in the relaxation-time approximation.", "Our own correction for the longest sound waves, which phono3py's mesh samples poorly, gives 9% of the conductivity.", "By the fitted force constants, the lowest optical mode at Γ is 142 cm⁻¹, with 65% of its kinetic energy on As, 24% on Ru and 11% on S; and the lowest mode of the waves that double the cell, at q = (1/2, 0, 0), is 91 cm⁻¹, moving the atoms mostly along c, with 50% of its kinetic energy on Ru, 32% on As and 18% on S. A mode can be low because its atoms are heavy, so these shares needn't show which atom is held most loosely.", "A separate calculation of its harmonic spectrum, by frozen waves, found no imaginary mode at its own wavevectors.", "The remaining notes are on the crystal's structure and ground state.", "At its size, the gap in r²SCAN is typically 20 to 40% too narrow, by our tests, and can be under half the real one."]}, "run_times": {"this_property": ["Drawing of randomly displaced supercells: 1 s on 4 vCPUs (AMD EPYC).", "r²SCAN single point, 94 runs: from 9 s (60 atoms, 6 k-points) to 31 s (60 atoms, 16 k-points) on 16 vCPUs (AMD EPYC), summing to 22 min.", "r²SCAN single point, 28 runs (36 atoms): from 15 s (2×2×2 k-mesh) to 27 s (12 k-points) on 4 vCPUs (AMD EPYC), summing to 9.4 min.", "r²SCAN DFPT permittivity and Born charges with their ground state (12 atoms, 128 k-points, further k-points of its own for the field's response): 31 s on 16 vCPUs (AMD EPYC).", "phono3py and FourPhonon, phonon Boltzmann transport with three-phonon scattering and randomly sampled four-phonon processes, after a fit of force constants to given forces (12 atoms, 729 three-phonon q-points): 7.6 min on 16 vCPUs (AMD EPYC).", "Together these used 8.6 vCPU-hours."]}}